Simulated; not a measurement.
{"formula": "Rb2PbNiCl6", "space_group": "Fm-3m", "property": "relaxed structure and formation energy", "method": {"name": "r²SCAN+U+rVV10 (U = 2.4 eV on Ni)", "program": "dft", "known_error": "On oxides and halides with a U in our tests, it missed measured formation enthalpies by 0.03 eV per atom and volumes by 2% on average. Its competing phases and elements may have used any of our builds. Put on one zero, their energies agreed within 0.13 meV per atom in nine of ten, but about one magnetic run in fifty ended in another state."}, "notes": ["A learned potential took the relaxation's first steps, and DFT finished it. No distortion of lower symmetry was looked for, except any that an order of spins or orbitals brings, so the crystal may be unstable against one.", "The values with spin–orbit coupling rest on a further run, with no atom moved and the spins started along c. All the others leave it out. In our tests on four compounds of Pb, formation energies lay 0.12 eV per atom below measured enthalpies on average without the coupling, and 0.03 below with it.", "The hull is built from a list of measured and predicted phases of these elements, in the same method. Most of those were relaxed by a learned potential and then loosely by DFT, which in a few left the potential's cell as it was.", "The energies of the metals with a U, and of O₂, F₂ and Cl₂, each have a shift that is fitted to measured formation enthalpies.", "The formation energy is relative to bcc Rb, fcc Pb, Ni's fitted energy and Cl₂'s fitted energy.", "Our list of phases has no other structure of this formula, so none was compared.", "Its gap is called direct or indirect in the zone of the magnetic cell, which is twice as large as the crystal's primitive cell and folds its bands.", "In our tests on five chlorides and bromides, the gap in r²SCAN with a U was up to 1.5 eV too narrow.", "With spin–orbit coupling a gap in r²SCAN+U+rVV10 is usually too narrow, so it needn't be nearer the real one than the gap without.", "r²SCAN+U+rVV10 can choose the wrong magnetic order, or give one to a crystal that really has none."], "structure": {"cell": {"a": 10.388}, "sites": [["Rb", "8c", 0.25, 0.25, 0.25], ["Pb", "4a", 0, 0, 0], ["Ni", "4b", 0.5, 0.5, 0.5], ["Cl", "24e", 0.2691, 0, 0]], "relaxed_in": "r²SCAN+U+rVV10 (U = 2.4 eV on Ni)", "before_relaxation": {"source": "a calculated one from the Open Quantum Materials Database", "space_group": "Fm-3m", "cell": {"a": 10.447}, "sites": [["Rb", "8c", 0.25, 0.25, 0.25], ["Pb", "4a", 0, 0, 0], ["Ni", "4b", 0.5, 0.5, 0.5], ["Cl", "24e", 0.2698, 0, 0]]}}, "values": {"formation_energy_eV_per_atom": -1.608, "energy_above_hull_meV_per_atom": 51, "band_gap_eV": 2.58, "gap_is_direct": false, "least_direct_gap_eV": 2.63, "density_g_per_cm3": 3.85, "volume_Å3_per_atom": 28.03, "magnetic_order": "antiferromagnetic", "kind_of_order_is_decided_in_this_method": true, "net_moment_μB_per_formula_unit": 0.0, "formation_energy_with_spin_orbit_eV_per_atom": -1.577, "band_gap_with_spin_orbit_eV": 2.43, "dimensions_of_bonding": 3, "is_polar": false, "nearest_neighbours_Å": {"Ni–Cl": 2.4, "Pb–Cl": 2.8, "Rb–Cl": 3.68}, "neighbours": {"Rb": "12 Cl at 3.68 Å [RbCl₁₂ cuboctahedron]", "Pb": "6 Cl at 2.80 Å [PbCl₆ octahedron]", "Ni": "6 Cl at 2.40 Å [NiCl₆ octahedron]", "Cl": "1 Ni at 2.40 Å, 1 Pb at 2.80 Å (Ni–Cl–Pb 180°) and 4 Rb at 3.68 Å"}, "lowest_mixture_of_other_formulas": [{"formula": "RbNiCl3", "space_group": "P6_3/mmc", "share_of_atoms": 0.5, "formation_energy_eV_per_atom": -1.567, "structure_is_from": "the Materials Project"}, {"formula": "RbPb2Cl5", "space_group": "P2_1/c", "share_of_atoms": 0.32, "formation_energy_eV_per_atom": -1.628, "structure_is_by_analogy": true}, {"formula": "Rb3PbCl5", "space_group": "Pnma", "share_of_atoms": 0.18, "formation_energy_eV_per_atom": -1.969, "structure_is_from": "the Materials Project"}], "energy_above_that_mixture_meV_per_atom": 51}, "notes_on_the_results": {"notes": ["Through its 6 Cl, Pb shares corners with 6 Ni. Through its 6 Cl, Ni shares corners with 6 Pb. That count leaves out Rb.", "Occupations of the d shells' natural orbitals, out of 1 for each spin, with U = 2.4 eV on Ni: Ni, majority 1.00 × 3, 0.99 × 2 and minority 1.00 × 3, 0.18 × 2."]}, "run_times": {"relaxation_and_ground_state": ["The learned potential PET-OMat, first guess at the structure, which DFT may not use (10 atoms): 9 s on 4 vCPUs (Intel Xeon).", "r²SCAN+U+rVV10 single point, 6 runs: from 7 s (10 atoms, 3×3×3 k-mesh, light settings) to 23 s (20 atoms, 16 k-points, spin-polarised, light settings) on 4 vCPUs (Intel Xeon), summing to 79 s.", "r²SCAN+U+rVV10 relaxation (10 atoms, 3×3×3 k-mesh, spin-polarised, 5 steps): 21 s on 4 vCPUs (Intel Xeon).", "r²SCAN+U+rVV10 relaxation, 2 runs (spin-polarised): 9 s (10 atoms, 5×5×5 k-mesh, 2 steps) and 16 s (20 atoms, 64 k-points, 4 steps) on 16 vCPUs (Intel Xeon).", "r²SCAN+U+rVV10 relaxation (20 atoms, 64 k-points, spin-polarised, 6 steps): 4.0 min on 16 vCPUs (Intel Xeon).", "r²SCAN+U+rVV10 single point (20 atoms, 64 k-points, spin-polarised): 80 s on 16 vCPUs (Intel Xeon).", "r²SCAN+U+rVV10 single point with band energies, 4 runs (20 atoms, spin-polarised): from 18 s (16 k-points, bands at 10 k-points) to 37 s (64 k-points, bands at 38 k-points) on 16 vCPUs (Intel Xeon), summing to 1.8 min.", "r²SCAN+U+rVV10+SOC single point with band energies, 2 runs (20 atoms, 16 k-points): 58 s (bands at 10 k-points) and 72 s (with a search for the band edges over many further k-points) on 16 vCPUs (Intel Xeon).", "Together these used 2.7 vCPU-hours."]}}